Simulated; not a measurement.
{"formula": "BiAsN", "space_group": "Cm", "property": "second-order optical susceptibility", "method": {"name": "r²SCAN perturbation theory to third order, for the electrons at low frequency with the ions held, on the structure from r²SCAN+rVV10", "program": "The DFT code, with our own scripts for the figures over directions", "known_error": "In our tests on CdTe, ZnGeP₂, GaAs and ZnO, whose gaps in r²SCAN are under 1.5 eV, the largest entries were 1.2, 1.2, 1.35 and 3.2 times those measured with infrared light (ZnO's by Zu et al., arXiv:2304.14532), and a smaller entry was far rougher."}, "notes": ["The response has local fields but no excitons, and keeps r²SCAN's own gap, which is about 0.7 eV on its k-mesh, though a mesh can miss the band edges.", "d is half of χ⁽²⁾, in Voigt's notation with x along a, y along b and z normal to both. Symmetry, and Kleinman's at low frequency, gives the entries that aren't listed, and all change sign in the inverted crystal.", "A powder's d is Kurtz and Perry's root mean square over orientations, which ignores phase matching. The largest d is a size, without its sign.", "If spin–orbit coupling, which this response leaves out, makes the real gap narrower than r²SCAN's is without it, the electrons' response is probably larger, and if it closes or inverts the gap these values don't hold.", "The tests that give the known error had no compound of Bi.", "The remaining notes are on the crystal's structure and ground state.", "The ground state's two gaps alone don't show whether spin–orbit coupling has inverted the bands.", "Without spin–orbit coupling, the gap in r²SCAN+rVV10 of a compound of Pb, Bi or Po can be far wider than the real one, as it is in PbTe and Bi₂Te₃."], "caution": "The crystal's structure or ground state is in some doubt; see the notes after the results.", "values": {"powder_d_pm_per_V": 181, "largest_d_with_pump_and_harmonic_polarised_alike_pm_per_V": 262, "light_polarised_for_that_d": "along a", "d_pm_per_V": {"d11": 262, "d12": -261, "d13": 18.7, "d32": 5.62, "d33": -3.7, "d31": -0.99}, "refractive_indices_for_light_polarised": {"at θ = 1° from z and φ = 0° from x": 2.061, "along b": 3.596, "along a": 3.604}, "miller_ratio_pm_per_V": 0.244}, "structure": {"cell": {"a": 6.876, "b": 3.976, "c": 13.144, "beta": 103.86}, "sites": [["Bi", "2a", 0, 0, 0], ["Bi", "2a", 0.1296, 0, 0.5558], ["As", "2a", 0.2786, 0, 0.8801], ["As", "2a", 0.5181, 0, 0.676], ["N", "2a", 0.4049, 0, 0.3014], ["N", "2a", 0.5116, 0, 0.2515]], "relaxed_in": "r²SCAN+rVV10", "starting_structure": "a calculated one from the Alexandria database"}, "ground_state": {"method": "r²SCAN+rVV10", "program": "dft", "energy_above_hull_meV_per_atom": 101, "magnetic_order": "none"}, "notes_on_the_results": {"notes": ["Miller's ratio is the powder's d over the cube of the mean linear susceptibility. The run bounds its own numerical error at 0.04 pm/V in an entry of d.", "The remaining notes are on the crystal's structure and ground state.", "The crystal's relaxation moved far from the starting structure."]}, "run_times": {"this_property": ["r²SCAN DFPT Raman tensors and χ⁽²⁾ with their ground state (6 atoms, 72 k-points, 3,087-point k-mesh for the density and further k-points of its own for the field's response): 61 min on 16 vCPUs (Intel Xeon)."]}}